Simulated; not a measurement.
{"formula": "HfMn", "space_group": "Fd-3m", "property": "phonon-limited electrical resistivity", "method": {"name": "An attempt at harmonic phonons and their coupling to the electrons by linear response in r²SCAN, without spin–orbit coupling, and then at the Boltzmann equation, whose result our own script scales to the converged plasma energy", "program": "dft", "known_error": "In our tests it gave 0.35 to 1.6 times the measured resistivities of 37 compounds, and typically 0.85 times."}, "notes": ["The DFT code relaxed the crystal again in r²SCAN, where its volume is 9.3% smaller and its atoms move by up to 0.13 Å. Linear response gave its harmonic phonons and their coupling to the electrons, on a mesh that stands for a supercell 12 Å wide. The electrons' smearing of 0.4 eV, with which the phonons were calculated, can hide a weak charge-density wave. For the sums over the Fermi surface, the phonons and their coupling were interpolated onto a much denser mesh.", "The remaining notes are on the crystal's structure and ground state.", "r²SCAN can give a metal moments that are too large, or that the real one lacks, and can choose the wrong order.", "r²SCAN's large moments on Mn made several metals' volumes over 5% too large in our tests."], "caution": "Some of these results are doubtful; see the notes after them.", "structure": {"origin_choice": 2, "cell": {"a": 11.902}, "sites": [["Hf", "48f", 0.4314, 0.125, 0.125], ["Mn", "16c", 0, 0, 0], ["Mn", "32e", 0.2065, 0.2065, 0.2065]], "relaxed_in": "r²SCAN", "starting_structure": "a calculated one from the Materials Project"}, "values": {"resistivity_300K_microohm_cm": null}, "ground_state": {"method": "r²SCAN", "program": "dft", "energy_above_hull_meV_per_atom": 13, "magnetic_order": "ferrimagnetic", "kind_of_order_is_decided_in_this_method": false}, "notes_on_the_results": {"notes": ["No value is given. The ground state has moments, which a run in PBEsol didn't keep, and this calculation is of the crystal without them.", "Its Fermi surface has features that are too fine for the mesh. There were 2 runs, in which the phonons' mesh, the k-points and the Fermi surface's mesh stood for supercells of the following widths. At 12, 35 and 92 Å, the Fermi surface wasn't well resolved, and λ was 0.72. At 12, 35 and 138 Å, the Fermi surface wasn't well resolved, and λ was 0.71. No larger mesh was tried, by our limits on a calculation's memory and time. The run's numbers follow all the same. They may be far off.", "By the Boltzmann equation, phonons give a perfect crystal 194 μΩ cm at 300 K.", "Carriers, in r²SCAN: a plasma energy of 1.79 eV, 0.95 states per eV per atom at the Fermi level, and a root mean square speed of 0.14 × 10⁶ m/s.", "Scattering: λ = 0.71, and λ_tr = 0.74 with each collision counted by how much it turns the current. Half of λ_tr comes from phonons under 14.7 meV. The lifetime, by Drude's formula, is 7.86 fs.", "In μΩ cm, the resistivity is 1207 λ_tr over the square of the plasma energy in eV, times 0.96 for how fully 300 K excites the phonons, and times 0.72 for the rest: the current favours the states that scatter least, and the bands change within kT of the Fermi level. With only the temperature and the phonons' excitation changed, as in Ziman's formula, it rises by 0.360% per K at 300 K, and falls to 33.1 μΩ cm at 77 K, where that formula errs high. Half of the resistivity at 77 K comes from phonons under 9.9 meV.", "The mean free path, weighted by the current, is 2.07 nm. That is so short that a real crystal's resistivity would begin to saturate, below this value. A square wire 8 nm wide along an edge of the cubic cell would have 222 μΩ cm, if its walls scatter every electron diffusely. Wires in other directions may differ: in our two tests on cubic metals, they gave up to 7% more in NiAl, and about twice as much in ReO₃.", "By Drude's formula, the resistivity is scaled from the plasma energy on the Fermi surface's mesh to the converged one. The mean free path isn't scaled, and its change with the mesh isn't given. With an eighth of the points on the mesh for the Fermi surface, the resistivity comes out within 1%, and the wire's differs by under 1%. The density of states on the mesh for the Fermi surface is 17% above the converged one, so λ is probably about as much too high. The figure that is given for the states at the Fermi level is the converged one, and not the mesh's. These numbers are from the run at 12, 35 and 138 Å. At q = (0.5, 0.5, 0.5) in the reciprocal axes of the cell that is given, where a distortion would double the primitive cell, the phonons are merely interpolated, so an instability there could be missed.", "The remaining notes are on the crystal's structure and ground state.", "The magnetic order is undecided, since the lowest states are too close to rank with confidence.", "In its magnetic order, a distortion strains the crystal by up to 0.6% and shifts atoms by up to 0.08 Å, which is averaged out in the structure that is given."]}, "run_times": {"this_property": ["r²SCAN single point, 2 runs (24 atoms): 32 s (3×3×3 k-mesh) and 54 s (6×6×6 k-mesh) on 4 vCPUs (Intel Xeon).", "r²SCAN relaxation (24 atoms, 5×5×5 k-mesh, 6 steps): 26 s on 16 vCPUs (Intel Xeon).", "r²SCAN DFPT electron–phonon coupling with its ground state, Boltzmann resistivity and Eliashberg equations, 2 runs (24 atoms, 108 k-points, 4-point q-mesh): 2.2 h (2,048-point fine k- and q-mesh) and 2.6 h (6,912-point fine k- and q-mesh) on 60 vCPUs (Intel Xeon).", "Together these used 286 vCPU-hours."]}}